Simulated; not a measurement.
{"defect": "a vacancy of Pt", "place": "in the electrode's outer plane at interface 1", "stack": "amorphous HfO₂ between Pt(111) electrodes", "series": ["The electrode's outermost Pt site at interface 1, in a stack of amorphous HfO₂ between Pt(111) electrodes, by what takes it", "A vacancy of Pt, in a stack of amorphous HfO₂ between Pt(111) electrodes, by its depth"], "model": "The clean cell has 213 atoms and an area of 101 Å², with sides of 10.0 and 10.0 Å. It repeats the electrode and the oxide with no vacuum, so it's a shorted capacitor with two interfaces, whose outer planes of metal are 19.1 Å apart. The electrode is 5 atomic planes of fcc Pt(111). It has r²SCAN's lattice. The oxide has its exact formula, with no further oxygen for the electrode. So thin a glass lies partly in layers along the electrodes. The learned potential PET-MAD melted the oxide and cooled it over 19 ps to its bulk's density, with springs that kept the electrode whole and the layers from mixing. r²SCAN took the lowest of 3 such stacks, tried 28 local disturbances on it (none of the last round lowered it by over 0.06 eV), and relaxed its atoms and period. It is one model, and a real interface has many structures. A barrier comes from a straight line through the oxide's inner potentials, extended towards the metal, though in a glass they can bend. ", "method": "Plane-wave PAW DFT, with waves that fade out about a cutoff of 510 eV and end at 561, a shifted 2×2×1 k-mesh and 0.2 eV of Gaussian smearing, extrapolated to none. The meta-GGA r²SCAN relaxed all the atoms. The screened hybrid HSE06, the meta-GGA LAK and the GGA PBEsol are single points on its structures. Each functional's last run had a search for lower electronic states, and a free spin unless a note says otherwise. A hybrid gives the oxide the widest gap of these, and is the least suited to the metal. The learned potential PET-MAD relaxed 14 starts at this site. r²SCAN relaxed 3 of the resulting forms. Before r²SCAN's lowest form was chosen, another learned potential relaxed 64 distortions of the best so far, and r²SCAN relaxed 1 of the new forms that it gave. The lattice is the clean stack's. Every formation energy includes r²SCAN's step to a 4×4×1 mesh, which is +0.12 eV. The oxide's band edges are its bulk's in the same functional, lined up by the potential at its inner atoms. A glass's lie in the tails of its bands. The cell is neutral, so any charge on the defect comes from the electrodes, whose Fermi level sets it. Every value is for this cell's 9.9 × 10¹³ defects per cm², with no correction to a lone defect. Inside the oxide that density favours smaller charges, lowers a positive defect's levels and raises a negative one's. No value has vibrations or temperature.", "known_errors": "Against 10 measured barriers for electrons, in stacks with stoichiometric interfaces, HSE06 was 1.34 eV off on average (42% of their size), mostly too low. That failed our check, as it did no better between like cases than predicting no change. Against 8 measured barriers for electrons, in stacks with oxidised interfaces, HSE06 was 0.80 eV off on average (25% of their size), mostly too low. That failed our check, as it did no better between like cases than predicting no change. A defect's shift of the barrier had the measured sign in 9 of 9 cases in HSE06, as a median over sites, though 7 of those medians were under 0.1 eV. No formation energy or size of a shift was checked. Where this model's barriers differ from a real gate's, a defect inside the oxide can take another charge there, and its energy differs by about its charge times that. In r²SCAN, doubling the cell's area (at one k-point) lowered the formation energies of charged defects inside the oxide by 0.07 to 0.21 eV in HfO₂ (four cases, averaging 3.5% of their mean size) and by 0.4 to 0.5 eV in SiO₂ (three, 23%). It moved two in amorphous Al₂O₃ by −0.1 and +0.7 eV, the second of which had rebuilt the small cell's glass, and two at an interface by up to 0.06 eV. A harder search, from other random starts, agreed within 0.02 eV in 22 of 23 sampled cases, and lowered one O vacancy in a glass by 1.4 eV (23%). Both used only PET-MAD. Further starts from another learned potential lowered 5 of 50 cases by over 0.1 eV, by a median of 0.4 eV (19%) and up to 4.8, and the method says whether this case had those. No search annealed, so a lower form can still be missed, above all in a glass.", "notes": ["With a free spin HSE06 makes a false magnet of this electrode (0.46 μB on its average atom), so its values here have no spin.", "With a free spin LAK makes a false magnet of this electrode (0.43 μB on its average atom), so its values here have no spin."], "conventions": "A formation energy exchanges atoms with fcc Pt. A solid element has its r²SCAN structure and no spin, and a hybrid's energy for a metal is a doubtful zero. Edges and peaks count from the Fermi level, and the near atoms' places from the defect, with z rising through the oxide from interface 1 to 2. The barrier runs from the Fermi level to the oxide's conduction edge. The bands' shift fades towards a far electrode because the two are shorted. The barrier's shift follows that of the bands back to the nearer interface, and a positive one raises the electrode's effective work function.", "the_site_in_the_clean_stack_in_r²SCAN": [{"atom": "Pt65", "bonds_angstrom": ["O 2.14", "Pt 2.73", "Pt 2.73", "Pt 2.73", "Pt 2.78", "Pt 2.80", "Pt 2.81", "Pt 2.87", "Pt 2.88", "Pt 2.99"], "bader_charge": 0.01}], "formation_energy_eV": {"HSE06": 0.81, "LAK": 0.06, "r²SCAN": 0.73, "PBEsol": 1.06}, "electron_barrier_of_the_clean_interface_eV": {"HSE06": 3.23, "LAK": 2.77, "r²SCAN": 2.7, "PBEsol": 2.36}, "shift_of_that_barrier_eV": {"HSE06": -0.04, "LAK": -0.04, "r²SCAN": -0.04, "PBEsol": -0.03}, "agreement_of_the_functionals": {"formation_energy": "the same sign in all, with a spread of 1.00 eV, or 150% of its mean size", "shift_of_the_barrier": "the same sign in all, with a spread of 0.01 eV"}, "relaxed_structure": {"r²SCAN": {"bonds_angstrom": {"O159": {"Hf184": 2.1, "Hf168": 2.16, "Pt68": 2.24, "Hf96": 2.3}, "Pt52": {"Pt51": 2.72, "Pt69": 2.74, "Pt48": 2.74, "Pt55": 2.74, "Pt49": 2.75, "Pt66": 2.76, "Pt34": 2.78, "Pt53": 2.82, "Pt37": 2.83, "Pt56": 2.84, "Pt38": 2.9}, "Pt69": {"Pt66": 2.7, "Pt56": 2.72, "Pt70": 2.72, "Pt52": 2.74, "Pt73": 2.76, "Pt72": 2.77, "Pt55": 2.79, "Pt68": 2.96, "Hf79": 3.28}, "Pt68": {"O159": 2.24, "Pt54": 2.72, "Pt51": 2.73, "Pt67": 2.74, "Pt64": 2.77, "Pt55": 2.81, "Pt72": 2.82, "Pt71": 2.84, "Pt69": 2.96}, "Pt48": {"Pt51": 2.71, "Pt52": 2.74, "Pt62": 2.75, "Pt49": 2.76, "Pt61": 2.76, "Pt47": 2.78, "Pt59": 2.79, "Pt34": 2.81, "Pt60": 2.81, "Pt45": 2.82, "Pt33": 2.83}, "Pt51": {"Pt64": 2.69, "Pt48": 2.71, "Pt33": 2.72, "Pt52": 2.72, "Pt68": 2.73, "Pt37": 2.74, "Pt54": 2.8, "Pt47": 2.82, "Pt55": 2.82, "Pt36": 2.85, "Pt50": 2.87}}, "distances_across_the_vacancy_angstrom": {"Pt69–Pt66": {"now": 2.7, "clean": 2.73}, "Pt51–Pt64": {"now": 2.69, "clean": 2.75}, "Pt48–Pt61": {"now": 2.76, "clean": 2.75}, "Pt52–Pt48": {"now": 2.74, "clean": 2.78}, "Pt66–Pt62": {"now": 2.76, "clean": 2.79}, "Pt52–Pt51": {"now": 2.72, "clean": 2.8}}, "new_bonds_between_host_atoms_angstrom": {"Pt68–O159": 2.24}, "largest_move_of_a_host_atom_angstrom": {"within 5 Å": 0.49, "beyond": 0.21}, "near_atoms_angstrom": {"O159": [0.41, -0.86, 1.69], "Pt68": [1.59, -1.84, 0.06], "Pt51": [0.14, -1.32, -2.2], "Pt52": [0.93, 1.28, -2.08], "Hf168": [-0.27, 1.06, 2.41], "Pt69": [2.54, 0.97, 0.11], "Pt48": [-1.73, 0.64, -2.07], "Pt64": [-1.06, -2.63, -0.17], "Pt61": [-2.89, -0.44, 0.2], "Pt66": [0.63, 2.89, 0.14], "Pt62": [-2.05, 2.24, 0.15], "O99": [-2.09, -0.38, 2.18], "Hf96": [-1.2, -2.33, 2.4], "Pt55": [2.88, -0.64, -2.14], "O115": [-1.89, 2.31, 2.19], "O213": [1.82, 0.63, 3.23], "Hf184": [2.11, -1.36, 2.82], "Pt47": [-2.6, -2.0, -2.25], "Pt49": [-0.95, 3.29, -2.18], "Pt72": [4.32, -1.15, 0.25], "Pt54": [2.12, -3.3, -2.17], "Pt67": [0.96, -4.51, 0.08], "Pt37": [1.37, -0.27, -4.41], "Pt56": [3.68, 2.01, -2.13], "Pt33": [-1.4, -0.92, -4.41], "Pt34": [-0.57, 1.72, -4.38], "Pt50": [-0.53, -4.11, -2.33], "Hf79": [2.79, 2.47, 3.02], "Pt59": [-4.45, 0.0, -1.97], "Pt70": [3.28, 3.58, 0.32], "Pt53": [1.78, 3.96, -2.21], "Pt60": [-3.7, 2.65, -1.96], "Pt73": [-4.83, 1.6, 0.35], "Pt71": [3.62, -3.82, 0.21], "Pt36": [0.61, -2.94, -4.49], "Pt38": [2.15, 2.39, -4.47], "Pt45": [-3.33, 1.08, -4.35]}}}, "other_minima_without_the_electronic_search": {"r²SCAN": [{"eV_higher": 0.03}, {"eV_higher": 0.12}]}, "electrons": {"HSE06": {"oxide_edges_nearest_the_defect_in_the_clean_stack_eV": {"valence": -2.33, "conduction": 3.23}, "bader_charges": {"O159": -1.28, "Pt52": 0.03, "Pt69": -0.19, "Pt68": -0.08, "Pt48": 0.0, "Pt51": -0.01}, "their_changes_from_the_clean_stack": {"O159": -0.03, "Pt52": 0.01, "Pt69": -0.05, "Pt68": 0.22, "Pt48": 0.01, "Pt51": 0.01}, "shift_of_the_oxide's_bands_eV_by_distance_from_that_interface": {"4 Å": -0.05, "7 Å": -0.02, "10 Å": -0.04, "12 Å": -0.02, "15 Å": -0.02}}, "LAK": {"oxide_edges_nearest_the_defect_in_the_clean_stack_eV": {"valence": -1.82, "conduction": 2.77}, "bader_charges": {"O159": -1.29, "Pt52": 0.04, "Pt69": -0.2, "Pt68": -0.09, "Pt48": 0.01, "Pt51": -0.02}, "their_changes_from_the_clean_stack": {"O159": -0.03, "Pt52": 0.02, "Pt69": -0.06, "Pt68": 0.22, "Pt48": 0.01, "Pt51": 0.01}, "shift_of_the_oxide's_bands_eV_by_distance_from_that_interface": {"4 Å": -0.05, "7 Å": -0.02, "10 Å": -0.03, "12 Å": -0.01, "15 Å": -0.01}}, "r²SCAN": {"oxide_edges_nearest_the_defect_in_the_clean_stack_eV": {"valence": -1.75, "conduction": 2.7}, "bader_charges": {"O159": -1.25, "Pt52": 0.03, "Pt69": -0.2, "Pt68": -0.08, "Pt48": 0.0, "Pt51": -0.02}, "their_changes_from_the_clean_stack": {"O159": -0.02, "Pt52": 0.01, "Pt69": -0.05, "Pt68": 0.22, "Pt48": 0.01, "Pt51": 0.0}, "spin_on_the_near_atoms_muB": 0.0, "shift_of_the_oxide's_bands_eV_by_distance_from_that_interface": {"4 Å": -0.05, "7 Å": -0.02, "10 Å": -0.03, "12 Å": -0.01, "15 Å": -0.01}}, "PBEsol": {"oxide_edges_nearest_the_defect_in_the_clean_stack_eV": {"valence": -1.53, "conduction": 2.36}, "bader_charges": {"O159": -1.19, "Pt52": 0.02, "Pt69": -0.19, "Pt68": -0.08, "Pt48": 0.0, "Pt51": -0.02}, "their_changes_from_the_clean_stack": {"O159": -0.02, "Pt52": 0.01, "Pt69": -0.05, "Pt68": 0.2, "Pt48": 0.01, "Pt51": 0.0}, "spin_on_the_near_atoms_muB": 0.0, "shift_of_the_oxide's_bands_eV_by_distance_from_that_interface": {"4 Å": -0.04, "7 Å": -0.02, "10 Å": -0.03, "12 Å": -0.01, "15 Å": -0.01}}}, "run_times": ["search of the defect's forms with the learned potential PET-MAD (212 atoms): 149 s on 16 vCPUs (Intel Xeon).", "relaxation with r²SCAN, 5 runs (212 to 213 atoms): 173 to 1,011 s each on 16 vCPUs (AMD EPYC, AMD EPYC 9755, Intel Xeon 6975P-C).", "single point with r²SCAN, 4 runs (212 to 213 atoms): 204 to 1,444 s each on 32 vCPUs (AMD EPYC, AMD EPYC 9755, Intel Xeon).", "relaxations with a learned potential, and not DFT (212 atoms): 13 s on one shared H100.", "single point with HSE06, 2 runs (213 atoms): 77 to 437 s each on one H200.", "single point with HSE06 (212 atoms): 75 s on one H100.", "single point with LAK (213 atoms): 2,250 s on 32 vCPUs (AMD EPYC).", "single point with LAK, 2 runs (212 to 213 atoms): 518 to 1,156 s each on 16 vCPUs (AMD EPYC, AMD EPYC 9755).", "single point with PBEsol, 2 runs (212 to 213 atoms): 351 to 771 s each on 32 vCPUs (AMD EPYC, Intel Xeon)."]}